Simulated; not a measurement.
{"material": "Au₂Ga on SiGe(110)", "family": "metallic compounds on silicon and germanium", "design": {"semiconductor": "SiGe", "face": "(110)", "contact": "Au2Ga"}, "name": "Au₂Ga on SiGe(110)", "semiconductor": "SiGe", "semiconductor_face": "(110)", "contact": "Au2Ga", "contact_structure": "relaxed from COD 1510410", "contact_space_group": "Cmc2_1", "spin": "none, so any magnetic order is left out", "terminating_element": null, "segregated_element": null, "method": "Periodic cells of alternating semiconductor and contact, each with two interfaces and its own orientation of the contact, which takes the strain. The learned potential PET-MAD chose each cell's endings and arrangement. Our DFT code then relaxed all but the semiconductor's middle in r²SCAN (PAW, 480 eV). A barrier joins r²SCAN's Fermi level to the bulk's HSE06 band edges through the electrostatic potential in that middle, with spin–orbit coupling in the valence edge. It and the interface energy are means of the cell's two interfaces. The interface energy is against the bulk semiconductor and the strained contact, whose strain energy is the learned potential's, at the chemical potentials given, which are in the middle of any range that is left free, and against the pure element for any added atoms. That with no reservoir has each cell at the potentials that favour it least, of those that the two crystals allow. A relaxation has settled once its forces are under 0.12 eV/Å and the next step promises under 0.03 eV, or once they are under 0.35 eV/Å and two steps have gained under 0.03 eV.", "check_against_measurements": {"summary": "This method failed its comparison with measurements on such contacts. Against published barriers of 12 compound contacts on Si and Ge, half of them sputtered nitrides and most with one reading, it was 0.30 eV off (root mean square). The difference between two contacts was 0.36 eV off, which is worse than the 0.26 eV of predicting none, and had the right sign in only 7 of 18 pairs that differ by 0.2 eV or more. Three of the nitrides, including the worst miss, had an amorphous layer at the interface, which the calculation lacks, but it fails without them too. SiGe and interface energies are unchecked. So these values are this method's, and aren't known to be a real contact's.", "properties": {}}, "notes": ["every interface is clean and at 0 K; the search lets the outer 3 to 4 Å of each crystal mix, which for a reactive metal can take up most or all of the contact, as that may be only 11 Å thick", "the search is short and can miss the lowest arrangement, and the barriers have no image lowering or band bending", "the k-mesh is shifted to leave out the zone's centre, so states at a band's very edge aren't sampled; a negative barrier means that the Fermi level lies in the band, and its size is rough", "VASP supplied the band edges' small steps from the k-mesh to the true extrema, and the spin–orbit shift", "SiGe is an ordered crystal, which stands for the alloy with equal parts"], "caution": "Some of these results are doubtful; see the notes after them.", "electron_barrier_eV": 0.89, "hole_barrier_eV": 0.14, "hse06_band_gap_eV": 1.03, "interface_energy_J_per_m2": 0.34, "interface_energy_with_no_reservoir_J_per_m2": 0.43, "values_are": "means over the cells", "cells_without_a_result": 0, "barrier_standard_error_eV": 0.1, "barrier_standard_error_is": "from the 0.14 eV by which such a contact's cells usually scatter", "chemical_potentials_against_the_elements_eV": {"Si": 0.01, "Ge": 0.01, "Au": -0.1, "Ga": -0.21}, "cells": [{"contact_face": "(010)", "contact_strains_percent": [-1.1, -4.9], "area_angstrom2": 65.2, "formula": "Au48Ga27Ge45Si45", "electron_barrier_eV": 0.9, "hole_barrier_eV": 0.14, "interface_energy_J_per_m2": 0.37, "k_mesh": [4, 4, 1], "largest_force_eV_per_angstrom": 0.049, "relaxation_settled": true, "thickest_mixed_layer_angstrom": 0.0, "contact_atoms": 75, "contact_atoms_over_3.6_angstrom_from_the_semiconductors": 62, "structure_from_the_learned_potential": {"lattice_angstrom": [[3.921, 5.545, 0.0], [-7.841, 5.545, 0.0], [2.039, 2.22, 50.271]], "species": ["Ga", "Ga", "Ga", "Au", "Au", "Au", "Au", "Au", "Au", "Au", "Au", "Ga", "Ga", "Au", "Ga", "Si", "Ge", "Ge", "Si", "Si", "Ge", "Si", "Ge", "Si", "Ge", "Ge", "Si", "Ge", "Ge", "Si", "Si", "Si", "Ge", "Si", "Si", "Si", "Ge", "Ge", "Ge", "Si", "Si", "Si", "Ge", "Ge", "Ge", "Si", "Si", "Si", "Ge", "Ge", "Ge", "Si", "Si", "Si", "Ge", "Ge", "Ge", "Si", "Si", "Si", "Ge", "Ge", "Ge", "Si", "Si", "Si", "Ge", "Ge", "Ge", "Si", "Si", "Si", "Ge", "Ge", "Ge", "Si", "Si", "Si", "Ge", "Ge", "Ge", "Ge", "Ge", "Ge", "Si", "Si", "Si", "Ge", "Si", "Ge", "Si", "Si", "Ge", "Si", "Ge", "Si", "Ge", "Ge", "Si", "Ge", "Ge", "Si", "Si", "Si", "Ge", "Ga", "Ga", "Ga", "Au", "Au", "Au", "Au", "Au", "Au", "Au", "Ga", "Ga", "Ga", "Au", "Au", "Au", "Au", "Au", "Au", "Au", "Au", "Ga", "Ga", "Ga", "Ga", "Ga", "Ga", "Au", "Au", "Au", "Au", "Au", "Au", "Au", "Au", "Au", "Ga", "Ga", "Ga", "Au", "Au", "Au", "Au", "Au", "Au", "Ga", "Ga", "Ga", "Au", "Au", "Au", "Au", "Au", "Au", "Au", "Au", "Au", "Ga", "Ga", "Ga"], "cartesian_positions_angstrom": [[0.175, 4.425, -18.554], [-5.045, 8.002, -18.661], [-2.371, 6.319, -18.589], [-3.344, 9.831, -17.915], [-0.801, 8.141, -17.986], [-4.736, 5.583, -17.824], [0.357, 1.798, -17.564], [-2.243, 3.933, -17.612], [1.57, 6.402, -17.591], [-5.163, 7.859, -16.056], [0.323, 4.367, -15.942], [2.995, 4.88, -15.914], [-4.115, 4.163, -15.752], [-2.399, 8.396, -15.691], [-1.434, 2.536, -15.662], [0.047, 5.534, -13.866], [-1.944, 6.9, -13.79], [-5.822, 6.917, -13.835], [3.91, 5.6, -13.779], [-3.894, 5.473, -13.715], [1.958, 6.978, -13.56], [-5.874, 8.309, -11.855], [0.031, 4.202, -11.831], [-1.963, 8.271, -11.805], [-3.908, 9.69, -11.843], [-3.937, 4.136, -11.73], [-1.939, 2.838, -11.676], [-5.883, 6.949, -9.851], [-1.959, 6.921, -9.815], [0.019, 5.552, -9.834], [-3.907, 11.072, -9.853], [-3.934, 5.55, -9.8], [1.986, 6.932, -9.774], [-5.881, 8.318, -7.868], [-1.958, 8.308, -7.85], [-1.951, 2.778, -7.825], [0.009, 4.17, -7.861], [-3.912, 9.702, -7.869], [-3.921, 4.158, -7.84], [-3.922, 5.546, -5.881], [-7.837, 5.54, -5.895], [0.004, 5.545, -5.888], [-1.958, 6.929, -5.883], [-5.878, 6.935, -5.894], [1.967, 6.928, -5.875], [-1.96, 8.317, -3.921], [-5.881, 8.317, -3.921], [-1.96, 2.772, -3.921], [-3.921, 4.158, -3.921], [-3.921, 9.703, -3.921], [0.0, 4.158, -3.921], [-3.921, 5.545, -1.96], [0.0, 0.0, -1.96], [0.0, 5.545, -1.96], [-1.96, 6.931, -1.96], [-5.881, 6.931, -1.96], [1.96, 6.931, -1.96], [-1.96, 8.317, 0.0], [-5.881, 8.317, 0.0], [-1.96, 2.772, 0.0], [-3.921, 4.158, 0.0], [-3.921, 9.703, 0.0], [0.0, 4.158, 0.0], [-3.921, 5.545, 1.96], [-7.841, 5.545, 1.96], [0.0, 5.545, 1.96], [-1.96, 6.931, 1.96], [-5.881, 6.931, 1.96], [1.96, 6.931, 1.96], [-1.96, 8.317, 3.921], [1.96, 2.772, 3.921], [-1.96, 2.772, 3.921], [-3.921, 4.158, 3.921], [-3.921, 9.703, 3.921], [0.0, 4.158, 3.921], [-3.927, 5.54, 5.885], [-7.844, 5.537, 5.894], [-0.002, 5.544, 5.89], [-1.964, 6.927, 5.888], [-5.885, 6.928, 5.883], [1.962, 6.928, 5.878], [-3.93, 4.149, 7.842], [-3.922, 9.697, 7.867], [-0.002, 4.168, 7.865], [-1.959, 2.772, 7.834], [-5.89, 8.315, 7.846], [-1.969, 8.301, 7.862], [1.973, 6.934, 9.792], [-3.947, 5.53, 9.806], [-5.896, 6.937, 9.812], [0.003, 5.555, 9.839], [-3.923, 11.069, 9.849], [-1.979, 6.914, 9.834], [-1.944, 2.82, 11.712], [-3.956, 4.102, 11.736], [-5.896, 8.326, 11.78], [0.01, 4.213, 11.838], [-3.92, 9.686, 11.837], [-1.991, 8.253, 11.837], [-1.949, 1.437, 13.633], [-5.862, 6.863, 13.666], [-3.944, 5.444, 13.703], [3.889, 5.553, 13.798], [0.014, 5.58, 13.86], [-2.029, 6.904, 13.854], [-1.38, 2.651, 15.718], [-5.395, 8.078, 15.747], [-4.29, 4.309, 15.815], [0.379, 4.438, 15.933], [-2.446, 8.316, 15.935], [-4.466, 10.393, 16.081], [0.163, 7.349, 16.624], [0.468, 1.782, 17.375], [-4.31, 6.389, 17.464], [-2.405, 4.228, 17.537], [2.078, 6.261, 17.961], [-6.368, 4.776, 17.744], [-1.849, 6.814, 18.173], [-5.209, 8.819, 18.525], [0.076, 4.75, 18.759], [-6.605, 6.326, 19.978], [-1.486, 2.623, 19.891], [-3.971, 4.568, 19.958], [2.397, 5.36, 20.399], [-0.305, 7.236, 20.251], [-2.693, 8.925, 19.88], [0.94, 3.235, 20.865], [-1.626, 5.11, 20.89], [-4.175, 7.018, 20.667], [-3.566, 10.656, 22.185], [1.622, 7.028, 22.275], [-0.888, 8.891, 22.194], [-5.93, 7.114, 22.696], [-0.897, 3.524, 22.851], [-3.384, 5.338, 22.902], [1.84, 4.482, 23.102], [-0.73, 6.449, 23.194], [-3.266, 8.225, 22.867], [-0.537, 1.113, 24.337], [-3.376, 3.073, 24.696], [-5.867, 4.818, 24.449], [0.588, 3.345, 25.169], [-1.968, 5.199, 25.274], [-4.751, 7.154, 25.024], [-4.652, 9.693, 25.668], [0.722, 5.916, 25.62], [-2.252, 7.797, 25.594], [-1.524, 3.096, 26.885], [-4.297, 5.412, 26.896], [-6.862, 6.95, 26.897], [2.511, 6.074, 27.533], [-0.154, 8.041, 27.283], [-2.696, 9.825, 27.37], [0.729, 4.291, 28.103], [-1.703, 6.063, 27.884], [-4.59, 8.135, 28.185], [-0.692, 2.23, 29.574], [-3.268, 4.064, 29.258], [-6.009, 5.936, 29.491], [0.38, 6.774, 29.783], [-2.099, 8.575, 29.621], [-4.915, 10.45, 29.879], [-0.912, 4.656, 30.367], [-3.517, 6.502, 30.144], [-6.199, 8.303, 30.555]]}, "structure_relaxed_in_r2scan": {"lattice_angstrom": [[3.921, 5.545, 0.0], [-7.841, 5.545, 0.0], [2.091, 2.22, 50.226]], "species": ["Ga", "Ga", "Ga", "Au", "Au", "Au", "Au", "Au", "Au", "Au", "Au", "Ga", "Ga", "Au", "Ga", "Si", "Ge", "Ge", "Si", "Si", "Ge", "Si", "Ge", "Si", "Ge", "Ge", "Si", "Ge", "Ge", "Si", "Si", "Si", "Ge", "Si", "Si", "Si", "Ge", "Ge", "Ge", "Si", "Si", "Si", "Ge", "Ge", "Ge", "Si", "Si", "Si", "Ge", "Ge", "Ge", "Si", "Si", "Si", "Ge", "Ge", "Ge", "Si", "Si", "Si", "Ge", "Ge", "Ge", "Si", "Si", "Si", "Ge", "Ge", "Ge", "Si", "Si", "Si", "Ge", "Ge", "Ge", "Si", "Si", "Si", "Ge", "Ge", "Ge", "Ge", "Ge", "Ge", "Si", "Si", "Si", "Ge", "Si", "Ge", "Si", "Si", "Ge", "Si", "Ge", "Si", "Ge", "Ge", "Si", "Ge", "Ge", "Si", "Si", "Si", "Ge", "Ga", "Ga", "Ga", "Au", "Au", "Au", "Au", "Au", "Au", "Au", "Ga", "Ga", "Ga", "Au", "Au", "Au", "Au", "Au", "Au", "Au", "Au", "Ga", "Ga", "Ga", "Ga", "Ga", "Ga", "Au", "Au", "Au", "Au", "Au", "Au", "Au", "Au", "Au", "Ga", "Ga", "Ga", "Au", "Au", "Au", "Au", "Au", "Au", "Ga", "Ga", "Ga", "Au", "Au", "Au", "Au", "Au", "Au", "Au", "Au", "Au", "Ga", "Ga", "Ga"], "cartesian_positions_angstrom": [[0.177, 4.428, -18.511], [-5.077, 7.986, -18.63], [-2.41, 6.303, -18.531], [-3.374, 9.807, -17.909], [-0.833, 8.134, -17.981], [-4.772, 5.558, -17.817], [0.334, 1.813, -17.519], [-2.23, 3.896, -17.61], [1.585, 6.378, -17.564], [-5.156, 7.87, -16.023], [0.353, 4.363, -15.89], [3.032, 4.888, -15.878], [-4.098, 4.134, -15.736], [-2.391, 8.382, -15.675], [-1.454, 2.598, -15.598], [0.042, 5.533, -13.832], [-1.945, 6.894, -13.774], [-5.816, 6.921, -13.809], [3.911, 5.633, -13.741], [-3.899, 5.466, -13.707], [1.943, 6.976, -13.54], [-5.865, 8.327, -11.838], [0.026, 4.198, -11.811], [-1.958, 8.274, -11.785], [-3.896, 9.694, -11.829], [-3.936, 4.126, -11.721], [-1.94, 2.838, -11.656], [-5.879, 6.952, -9.849], [-1.958, 6.913, -9.814], [0.02, 5.551, -9.824], [-3.904, 11.08, -9.848], [-3.935, 5.549, -9.802], [1.984, 6.931, -9.766], [-5.879, 8.32, -7.867], [-1.96, 8.306, -7.853], [-1.95, 2.777, -7.822], [0.008, 4.169, -7.854], [-3.912, 9.705, -7.87], [-3.923, 4.156, -7.846], [-3.922, 5.541, -5.884], [-7.837, 5.538, -5.894], [0.003, 5.545, -5.885], [-1.96, 6.931, -5.884], [-5.879, 6.937, -5.894], [1.966, 6.932, -5.873], [-1.96, 8.317, -3.921], [-5.881, 8.317, -3.921], [-1.96, 2.772, -3.921], [-3.921, 4.158, -3.921], [-3.921, 9.703, -3.921], [0.0, 4.158, -3.921], [-3.921, 5.545, -1.96], [0.0, 0.0, -1.96], [0.0, 5.545, -1.96], [-1.96, 6.931, -1.96], [-5.881, 6.931, -1.96], [1.96, 6.931, -1.96], [-1.96, 8.317, 0.0], [-5.881, 8.317, 0.0], [-1.96, 2.772, 0.0], [-3.921, 4.158, 0.0], [-3.921, 9.703, 0.0], [0.0, 4.158, 0.0], [-3.921, 5.545, 1.96], [-7.841, 5.545, 1.96], [0.0, 5.545, 1.96], [-1.96, 6.931, 1.96], [-5.881, 6.931, 1.96], [1.96, 6.931, 1.96], [-1.96, 8.317, 3.921], [1.96, 2.772, 3.921], [-1.96, 2.772, 3.921], [-3.921, 4.158, 3.921], [-3.921, 9.703, 3.921], [0.0, 4.158, 3.921], [-3.926, 5.538, 5.886], [-7.842, 5.538, 5.894], [-0.0, 5.544, 5.891], [-1.964, 6.931, 5.892], [-5.883, 6.934, 5.886], [1.963, 6.934, 5.879], [-3.93, 4.153, 7.85], [-3.921, 9.701, 7.869], [0.002, 4.172, 7.867], [-1.956, 2.778, 7.835], [-5.888, 8.317, 7.852], [-1.969, 8.302, 7.868], [1.976, 6.941, 9.791], [-3.947, 5.534, 9.812], [-5.896, 6.939, 9.818], [0.009, 5.562, 9.841], [-3.923, 11.077, 9.847], [-1.976, 6.91, 9.84], [-1.933, 2.831, 11.703], [-3.947, 4.102, 11.734], [-5.904, 8.329, 11.777], [0.009, 4.223, 11.836], [-3.924, 9.676, 11.824], [-1.987, 8.264, 11.83], [-1.942, 1.453, 13.628], [-5.879, 6.853, 13.664], [-3.943, 5.455, 13.699], [3.88, 5.553, 13.765], [0.027, 5.607, 13.852], [-2.02, 6.903, 13.842], [-1.414, 2.715, 15.692], [-5.508, 8.065, 15.754], [-4.277, 4.329, 15.81], [0.364, 4.477, 15.932], [-2.407, 8.323, 15.92], [-4.447, 10.341, 16.029], [0.171, 7.353, 16.622], [0.375, 1.815, 17.394], [-4.305, 6.402, 17.454], [-2.428, 4.231, 17.582], [2.06, 6.185, 17.874], [-6.331, 4.806, 17.698], [-1.849, 6.855, 18.182], [-5.22, 8.821, 18.437], [0.053, 4.729, 18.75], [-6.608, 6.311, 19.933], [-1.525, 2.618, 19.901], [-3.985, 4.54, 19.981], [2.383, 5.359, 20.333], [-0.324, 7.222, 20.268], [-2.727, 8.948, 19.835], [0.939, 3.2, 20.826], [-1.634, 5.103, 20.894], [-4.174, 7.012, 20.624], [-3.569, 10.614, 22.145], [1.617, 7.005, 22.267], [-0.931, 8.868, 22.214], [-5.922, 7.057, 22.669], [-0.858, 3.477, 22.849], [-3.378, 5.292, 22.91], [1.857, 4.454, 23.035], [-0.738, 6.416, 23.194], [-3.302, 8.187, 22.883], [-0.491, 1.086, 24.327], [-3.409, 3.1, 24.749], [-5.873, 4.839, 24.512], [0.562, 3.377, 25.146], [-1.937, 5.209, 25.274], [-4.727, 7.141, 25.03], [-4.714, 9.666, 25.614], [0.75, 5.948, 25.591], [-2.221, 7.798, 25.6], [-1.5, 3.136, 26.875], [-4.246, 5.387, 26.929], [-6.82, 6.964, 26.869], [2.58, 6.064, 27.479], [-0.118, 8.036, 27.317], [-2.674, 9.838, 27.306], [0.72, 4.353, 28.066], [-1.711, 6.079, 27.9], [-4.615, 8.185, 28.125], [-0.687, 2.208, 29.511], [-3.236, 4.032, 29.321], [-5.975, 5.936, 29.461], [0.365, 6.787, 29.772], [-2.145, 8.612, 29.59], [-4.911, 10.447, 29.869], [-0.851, 4.617, 30.377], [-3.506, 6.5, 30.109], [-6.192, 8.294, 30.557]]}}, {"contact_face": "(010)", "contact_strains_percent": [-1.1, -4.9], "area_angstrom2": 65.2, "formula": "Au30Ga18Ge42Si42", "electron_barrier_eV": 0.88, "hole_barrier_eV": 0.15, "interface_energy_J_per_m2": 0.32, "k_mesh": [4, 4, 1], "largest_force_eV_per_angstrom": 0.053, "relaxation_settled": true, "thickest_mixed_layer_angstrom": 0.0, "contact_atoms": 48, "contact_atoms_over_3.6_angstrom_from_the_semiconductors": 34, "structure_from_the_learned_potential": {"lattice_angstrom": [[3.921, 5.545, 0.0], [-7.841, 5.545, 0.0], [-0.019, 2.835, 41.188]], "species": ["Au", "Au", "Au", "Ga", "Ga", "Au", "Au", "Au", "Ga", "Au", "Ga", "Au", "Ga", "Ga", "Au", "Ge", "Si", "Ge", "Ge", "Si", "Si", "Ge", "Si", "Si", "Si", "Ge", "Ge", "Si", "Si", "Ge", "Si", "Ge", "Ge", "Si", "Si", "Si", "Ge", "Ge", "Ge", "Si", "Si", "Si", "Ge", "Ge", "Ge", "Si", "Si", "Si", "Ge", "Ge", "Ge", "Si", "Si", "Si", "Ge", "Ge", "Ge", "Si", "Si", "Si", "Ge", "Ge", "Ge", "Si", "Si", "Si", "Ge", "Ge", "Ge", "Si", "Si", "Si", "Ge", "Ge", "Ge", "Ge", "Ge", "Ge", "Si", "Si", "Si", "Si", "Si", "Ge", "Ge", "Si", "Ge", "Ge", "Ge", "Si", "Si", "Si", "Ge", "Si", "Si", "Ge", "Ge", "Si", "Ge", "Au", "Ga", "Ga", "Au", "Ga", "Au", "Ga", "Au", "Au", "Au", "Ga", "Ga", "Au", "Au", "Au", "Au", "Au", "Au", "Au", "Au", "Au", "Ga", "Ga", "Ga", "Ga", "Ga", "Ga", "Au", "Au", "Au", "Au", "Au", "Au"], "cartesian_positions_angstrom": [[-7.323, 5.524, -16.857], [-2.359, 1.822, -16.516], [-4.723, 3.778, -16.147], [2.269, 4.075, -15.992], [-0.834, 6.615, -15.996], [-4.768, 6.814, -15.722], [-1.941, 4.354, -15.408], [0.252, 2.491, -15.528], [-2.97, 8.537, -15.042], [0.662, 5.156, -14.197], [-3.943, 5.159, -14.007], [-4.037, 10.695, -14.067], [-1.752, 1.681, -13.925], [-6.207, 6.942, -13.623], [-1.77, 6.68, -13.586], [0.029, 4.282, -11.856], [-1.922, 2.859, -11.822], [-3.972, 4.116, -11.769], [-3.894, 9.649, -11.799], [-1.967, 8.199, -11.765], [1.931, 2.796, -11.698], [-1.934, 1.418, -9.87], [-3.92, 11.073, -9.85], [-3.93, 5.53, -9.822], [0.026, 5.571, -9.837], [-5.884, 6.919, -9.775], [-1.96, 6.904, -9.762], [-1.942, 2.776, -7.878], [-5.881, 8.311, -7.826], [0.019, 4.175, -7.867], [-1.969, 8.313, -7.829], [-3.925, 9.706, -7.86], [-3.92, 4.144, -7.856], [-3.918, 5.535, -5.889], [-7.844, 5.544, -5.888], [0.006, 5.547, -5.889], [-1.96, 6.927, -5.874], [-5.877, 6.925, -5.872], [1.967, 6.943, -5.898], [-1.96, 8.317, -3.921], [-5.881, 8.317, -3.921], [-1.96, 2.772, -3.921], [-3.921, 4.158, -3.921], [-3.921, 9.703, -3.921], [0.0, 4.158, -3.921], [-3.921, 5.545, -1.96], [0.0, 0.0, -1.96], [0.0, 5.545, -1.96], [-1.96, 6.931, -1.96], [-5.881, 6.931, -1.96], [1.96, 6.931, -1.96], [-1.96, 8.317, 0.0], [-5.881, 8.317, 0.0], [-1.96, 2.772, 0.0], [-3.921, 4.158, 0.0], [-3.921, 9.703, 0.0], [0.0, 4.158, 0.0], [-3.921, 5.545, 1.96], [-7.841, 5.545, 1.96], [0.0, 5.545, 1.96], [-1.96, 6.931, 1.96], [-5.881, 6.931, 1.96], [1.96, 6.931, 1.96], [-1.96, 8.317, 3.921], [1.96, 2.772, 3.921], [-1.96, 2.772, 3.921], [-3.921, 4.158, 3.921], [-3.921, 9.703, 3.921], [0.0, 4.158, 3.921], [-3.924, 5.542, 5.879], [-7.842, 5.539, 5.894], [-0.005, 5.543, 5.88], [-1.964, 6.931, 5.887], [-5.882, 6.932, 5.888], [1.96, 6.926, 5.884], [-0.008, 4.154, 7.838], [-3.922, 4.149, 7.832], [-3.922, 9.708, 7.872], [-1.969, 8.313, 7.856], [-5.885, 8.317, 7.856], [-1.964, 2.758, 7.854], [-0.02, 5.539, 9.794], [-3.932, 5.533, 9.785], [-1.978, 6.932, 9.827], [-5.876, 6.94, 9.83], [-3.914, 11.083, 9.853], [1.953, 6.914, 9.824], [-0.013, 4.132, 11.732], [-3.936, 4.138, 11.731], [-5.875, 8.333, 11.799], [-1.98, 2.754, 11.79], [-1.975, 8.298, 11.819], [-3.915, 9.725, 11.851], [-3.966, 5.556, 13.653], [-0.02, 5.427, 13.739], [-1.952, 6.868, 13.765], [1.892, 6.891, 13.742], [-7.833, 5.617, 13.81], [-5.877, 7.026, 13.802], [0.193, 3.921, 15.568], [-4.234, 4.147, 15.576], [-3.74, 9.998, 15.941], [-2.089, 7.924, 16.029], [-1.983, 2.412, 15.976], [-5.194, 7.885, 16.122], [-0.984, 5.783, 17.021], [-5.623, 5.275, 17.448], [0.04, 1.676, 17.393], [-2.805, 4.083, 17.69], [1.349, 3.874, 17.893], [-3.62, 6.887, 17.977], [1.184, 6.568, 18.107], [-4.216, 10.314, 18.656], [-1.44, 8.342, 18.808], [-6.487, 6.811, 20.062], [-3.881, 5.074, 20.046], [-1.283, 2.949, 19.909], [-3.884, 7.954, 20.348], [-1.015, 5.787, 19.981], [1.428, 4.146, 20.408], [-2.382, 9.919, 20.928], [0.253, 7.938, 20.762], [2.958, 6.188, 20.991], [-5.624, 7.966, 22.388], [-2.93, 6.163, 22.203], [-0.431, 4.361, 22.212], [-6.9, 5.803, 23.14], [-4.438, 4.127, 22.714], [-1.958, 2.425, 22.827], [-3.232, 8.497, 23.255], [-0.632, 6.766, 23.11], [1.99, 5.077, 23.101]]}, "structure_relaxed_in_r2scan": {"lattice_angstrom": [[3.921, 5.545, 0.0], [-7.841, 5.545, 0.0], [-0.037, 2.83, 41.14]], "species": ["Au", "Au", "Au", "Ga", "Ga", "Au", "Au", "Au", "Ga", "Au", "Ga", "Au", "Ga", "Ga", "Au", "Ge", "Si", "Ge", "Ge", "Si", "Si", "Ge", "Si", "Si", "Si", "Ge", "Ge", "Si", "Si", "Ge", "Si", "Ge", "Ge", "Si", "Si", "Si", "Ge", "Ge", "Ge", "Si", "Si", "Si", "Ge", "Ge", "Ge", "Si", "Si", "Si", "Ge", "Ge", "Ge", "Si", "Si", "Si", "Ge", "Ge", "Ge", "Si", "Si", "Si", "Ge", "Ge", "Ge", "Si", "Si", "Si", "Ge", "Ge", "Ge", "Si", "Si", "Si", "Ge", "Ge", "Ge", "Ge", "Ge", "Ge", "Si", "Si", "Si", "Si", "Si", "Ge", "Ge", "Si", "Ge", "Ge", "Ge", "Si", "Si", "Si", "Ge", "Si", "Si", "Ge", "Ge", "Si", "Ge", "Au", "Ga", "Ga", "Au", "Ga", "Au", "Ga", "Au", "Au", "Au", "Ga", "Ga", "Au", "Au", "Au", "Au", "Au", "Au", "Au", "Au", "Au", "Ga", "Ga", "Ga", "Ga", "Ga", "Ga", "Au", "Au", "Au", "Au", "Au", "Au"], "cartesian_positions_angstrom": [[-7.327, 5.5, -16.82], [-2.337, 1.831, -16.462], [-4.764, 3.79, -16.103], [2.22, 4.038, -15.939], [-0.798, 6.64, -15.948], [-4.762, 6.838, -15.732], [-2.008, 4.406, -15.417], [0.208, 2.483, -15.46], [-2.983, 8.528, -15.003], [0.586, 5.133, -14.167], [-4.012, 5.17, -13.982], [-4.032, 10.707, -14.062], [-1.818, 1.673, -13.911], [-6.178, 6.948, -13.611], [-1.797, 6.683, -13.556], [0.051, 4.258, -11.824], [-1.904, 2.856, -11.809], [-3.948, 4.112, -11.751], [-3.897, 9.649, -11.794], [-1.966, 8.224, -11.752], [1.942, 2.785, -11.672], [-1.931, 1.415, -9.855], [-3.913, 11.083, -9.841], [-3.921, 5.534, -9.801], [0.033, 5.571, -9.822], [-5.875, 6.911, -9.758], [-1.951, 6.903, -9.758], [-1.937, 2.777, -7.872], [-5.878, 8.31, -7.822], [0.022, 4.171, -7.861], [-1.964, 8.315, -7.83], [-3.922, 9.703, -7.864], [-3.912, 4.14, -7.851], [-3.918, 5.535, -5.888], [-7.843, 5.541, -5.891], [0.006, 5.546, -5.889], [-1.96, 6.929, -5.876], [-5.878, 6.926, -5.871], [1.967, 6.941, -5.896], [-1.96, 8.317, -3.921], [-5.881, 8.317, -3.921], [-1.96, 2.772, -3.921], [-3.921, 4.158, -3.921], [-3.921, 9.703, -3.921], [0.0, 4.158, -3.921], [-3.921, 5.545, -1.96], [0.0, 0.0, -1.96], [0.0, 5.545, -1.96], [-1.96, 6.931, -1.96], [-5.881, 6.931, -1.96], [1.96, 6.931, -1.96], [-1.96, 8.317, 0.0], [-5.881, 8.317, 0.0], [-1.96, 2.772, 0.0], [-3.921, 4.158, 0.0], [-3.921, 9.703, 0.0], [0.0, 4.158, 0.0], [-3.921, 5.545, 1.96], [-7.841, 5.545, 1.96], [0.0, 5.545, 1.96], [-1.96, 6.931, 1.96], [-5.881, 6.931, 1.96], [1.96, 6.931, 1.96], [-1.96, 8.317, 3.921], [1.96, 2.772, 3.921], [-1.96, 2.772, 3.921], [-3.921, 4.158, 3.921], [-3.921, 9.703, 3.921], [0.0, 4.158, 3.921], [-3.922, 5.541, 5.88], [-7.838, 5.538, 5.895], [-0.002, 5.54, 5.882], [-1.961, 6.933, 5.889], [-5.879, 6.936, 5.89], [1.962, 6.928, 5.885], [-0.002, 4.155, 7.842], [-3.918, 4.15, 7.834], [-3.915, 9.708, 7.873], [-1.963, 8.31, 7.862], [-5.878, 8.316, 7.86], [-1.958, 2.758, 7.854], [-0.008, 5.538, 9.8], [-3.922, 5.532, 9.787], [-1.967, 6.926, 9.834], [-5.865, 6.935, 9.828], [-3.903, 11.084, 9.852], [1.966, 6.907, 9.819], [0.002, 4.127, 11.73], [-3.921, 4.127, 11.72], [-5.861, 8.329, 11.789], [-1.965, 2.754, 11.771], [-1.964, 8.303, 11.814], [-3.905, 9.72, 11.843], [-3.951, 5.544, 13.634], [-0.015, 5.451, 13.725], [-1.951, 6.868, 13.769], [1.924, 6.883, 13.728], [-7.805, 5.608, 13.809], [-5.849, 7.003, 13.78], [0.167, 3.931, 15.543], [-4.213, 4.159, 15.576], [-3.821, 10.012, 15.96], [-2.099, 7.943, 16.029], [-2.047, 2.419, 15.95], [-5.287, 7.883, 16.106], [-1.008, 5.778, 16.98], [-5.666, 5.274, 17.399], [-0.03, 1.732, 17.414], [-2.8, 4.095, 17.704], [1.339, 3.897, 17.877], [-3.673, 6.844, 17.932], [1.139, 6.565, 18.062], [-4.218, 10.307, 18.601], [-1.454, 8.308, 18.772], [-6.452, 6.812, 19.946], [-3.861, 5.052, 20.057], [-1.307, 2.965, 19.907], [-3.873, 7.937, 20.305], [-0.992, 5.795, 20.011], [1.437, 4.14, 20.394], [-2.377, 9.918, 20.868], [0.247, 7.942, 20.765], [3.02, 6.211, 20.976], [-5.624, 7.976, 22.354], [-2.873, 6.192, 22.178], [-0.428, 4.371, 22.238], [-6.879, 5.816, 23.069], [-4.431, 4.129, 22.705], [-1.957, 2.418, 22.838], [-3.254, 8.522, 23.229], [-0.608, 6.775, 23.195], [2.004, 5.064, 23.051]]}}], "notes_on_the_results": {"notes": ["the search could add or remove atoms at the chemical potentials given, as if from a reservoir, and the interface energy includes what that gained; had the two crystals been their only source, with pure elements left over, the same cells would give 0.43 J/m², or less if those elements reacted in turn", "the learned potential has this contact's own cell up to 4% from r²SCAN's, so its choice of cells, and the strain energy that the interface energy rests on, are less sure"]}, "run_times": ["structure search with the learned potential PET-MAD, 2 runs (132 to 165 atoms): 866 to 890 s each on 16 vCPUs (AMD EPYC).", "r²SCAN relaxation in our DFT code, 2 runs (132 to 165 atoms): 121 to 265 s each on 16 vCPUs (AMD EPYC, Intel Xeon).", "r²SCAN single point in our DFT code (165 atoms): 580 s on 60 vCPUs (AMD EPYC).", "r²SCAN single point in our DFT code (132 atoms): 262 s on 16 vCPUs (AMD EPYC)."]}